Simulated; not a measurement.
{"formula": "AlVMoO7", "space_group": "Pnma", "property": "Seebeck coefficient against doping and temperature", "of": {"carriers": "electrons"}, "method": {"name": "Boltzmann equation at a constant relaxation time, on r²SCAN's bands with spin–orbit coupling", "program": "The DFT code and BoltzTraP2 26.3.1", "known_error": "In our only tests with gaps over 1 eV in r²SCAN, on three oxides and TiCoSb, whose gaps reach 2.2 eV, it fell short of all 14 measured coefficients, typically by a third. Our checks add no k-points between the lines that a note describes, so a value can occasionally be off by several times what they show, above all where many bands cross near an edge, as in a supercell."}, "notes": ["Each mass is that of one parabolic band with as many electrons and the same conductivity or Seebeck coefficient.", "While one sign of carrier conducts, the coefficient depends on how the relaxation time changes with energy, and not on its length. The second set of values has scattering in proportion to the density of states, which in doped crystals missed measurements by more, nearly always falling short, and sometimes had the wrong sign.", "The highest power factor is sought among the dopings of 10¹⁷ to 10²¹ per cm³ that give the coefficient the carriers' own sign, and leave the Fermi level within 0.5 eV of the gap.", "Doping only moves the Fermi level in the static crystal's bands, which is crude at 10²¹ per cm³. Phonon drag and polarons are left out, and whether the crystal can be so doped or so heated isn't calculated.", "The remaining notes are on the crystal's structure and ground state.", "In our tests on thirteen oxides of pentavalent V, the gap in r²SCAN was from 13% narrower than the measured one to 30% wider, and more often wider."], "caution": "Some of these results are doubtful; see the notes after them.", "structure": {"cell": {"a": 12.788, "b": 5.372, "c": 8.171}, "sites": [["Al", "4c", 0.1123, 0.25, 0.2346], ["V", "4c", 0.0132, 0.25, 0.5695], ["Mo", "4c", 0.3555, 0.25, 0.454], ["O", "4c", 0.0921, 0.25, 0.7177], ["O", "4c", 0.2468, 0.25, 0.322], ["O", "4c", 0.4731, 0.25, 0.3423], ["O", "8d", 0.07, 0.0209, 0.4026], ["O", "8d", 0.1482, 0.008, 0.0848]], "relaxed_in": "r²SCAN", "starting_structure": "a measured one from the Crystallography Open Database"}, "values": {"net_doping_per_cm3": [1e+18, 1e+19, 1e+20, 1e+21], "seebeck_coefficient_microvolt_per_K": {"300 K": [-726, -527, -328, -117], "600 K": [-751, -553, -353, -145], "900 K": [-763, -565, -365, -158]}, "seebeck_coefficient_with_scattering_by_density_of_states_microvolt_per_K": {"300 K": [-757, -558, -358, -144], "600 K": [-773, -575, -375, -164], "900 K": [-778, -579, -379, -170]}, "seebeck_coefficient_by_axis_microvolt_per_K": {"a": {"300 K": [null, null, null, null], "600 K": [null, null, null, null], "900 K": [null, null, null, null]}, "b": {"300 K": [-726, -528, -328, -117], "600 K": [-751, -553, -353, -145], "900 K": [-763, -564, -365, -158]}, "c": {"300 K": [-646, -448, -247, -35], "600 K": [-701, -502, -304, -114], "900 K": [-769, -570, -374, -198]}}, "conductivity_over_relaxation_time_1e18_per_ohm_m_s": {"300 K": [0.0057, 0.056, 0.56, 5.4], "600 K": [0.005, 0.05, 0.5, 4.7], "900 K": [0.0043, 0.043, 0.43, 3.9]}, "conductivity_over_relaxation_time_by_axis_1e18_per_ohm_m_s": {"a": {"300 K": [null, null, null, null], "600 K": [null, null, null, null], "900 K": [null, null, null, null]}, "b": {"300 K": [0.017, 0.17, 1.7, 16], "600 K": [0.015, 0.15, 1.5, 14], "900 K": [0.013, 0.13, 1.3, 12]}, "c": {"300 K": [2.2e-05, 0.00022, 0.002, 0.01], "600 K": [1.1e-05, 0.00011, 0.0011, 0.0074], "900 K": [8.4e-06, 8.4e-05, 0.00082, 0.007]}}, "fermi_level_above_the_conduction_band_bottom_eV": {"300 K": [-0.18, -0.12, -0.06, 0.02], "600 K": [-0.38, -0.26, -0.14, 0.0], "900 K": [-0.59, -0.41, -0.23, -0.03]}, "conductivity_mass_in_electron_masses": {"300 K": [5.0, 5.0, 5.0, 5.3], "600 K": [5.7, 5.7, 5.7, 6.1], "900 K": [6.6, 6.6, 6.6, 7.2]}, "seebeck_mass_in_electron_masses": {"300 K": [6.1, 6.0, 5.9, 4.3], "600 K": [3.7, 3.7, 3.6, 2.9], "900 K": [2.7, 2.7, 2.6, 2.2]}, "highest_power_factor_over_relaxation_time_1e10_W_per_m_K2_s": {"300 K": 9.3, "600 K": 11, "900 K": 10}, "doping_at_that_power_factor_per_cm3": {"300 K": 5e+20, "600 K": 6e+20, "900 K": 7e+20}, "seebeck_coefficient_at_that_power_factor_microvolt_per_K": {"300 K": -190, "600 K": -192, "900 K": -198}, "gap_of_these_bands_eV": 2.61}, "ground_state": {"method": "r²SCAN", "program": "dft", "energy_above_hull_meV_per_atom": 1, "magnetic_order": "none"}, "notes_on_the_results": {"notes": ["The bands have a gap of 2.61 eV, against a gap of 2.61 eV without spin–orbit coupling.", "The sums count the calculated bands' states within 1.2 eV of the band edges, with BoltzTraP2's limit on the Fermi function's argument (fd._FD_XMAX) set to 60. For the second set, our script finds the mean squared velocity at each energy in bins of 0.005 meV, on up to eight randomly shifted k-meshes.", "BoltzTraP2 interpolated the bands from 147 k-points that symmetry leaves distinct, and misses further points near the edges by about 1 meV. The crystal's lattice planes lie up to 12.8 Å apart, so each k-point near a band edge was put on a line of 12 across the zone, at right angles to those planes. As a check, the sums were repeated with lines of half as many, and with a Fourier series that is smoother from one line to the next, each time with other random shifts. That changes the given tables of Seebeck coefficients and conductivities by 4% or less, with a coefficient's size taken as at least 86 μV/K and at most 500. Any that it changes by over 5%, or doesn't give, is null, as is an axis's coefficient wherever its conductivity is. So is any mass or power factor that rests on one, or itself changes by over 10%, or whose best doping isn't settled.", "The values without an axis are for grains of all orientations side by side. It can conduct under 5% as well along a and along c as it does at best, so the coefficient there is of little use."]}, "run_times": {"this_property": ["r²SCAN+SOC single point with band energies, 2 runs (40 atoms, 24 k-points): 2.0 min (bands at 66 k-points) and 2.5 min (bands at 24 k-points) on 16 vCPUs (Intel Xeon).", "r²SCAN+SOC single point with band energies (40 atoms, 24 k-points, bands at 87 k-points): 3.2 min on 16 vCPUs (Intel Xeon).", "BoltzTraP2, band interpolation and Boltzmann transport, 3 runs (40 atoms, 27 bands): from 19 s (84 irreducible k-points) to 21 s (147 irreducible k-points) on 4 vCPUs (Intel Xeon), summing to 61 s.", "Together these used 2.1 vCPU-hours."]}}